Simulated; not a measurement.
{"formula": "CaIn8Bi6", "space_group": "R-3", "property": "Bader charges", "method": {"name": "r²SCAN+rVV10, with Bader's analysis of the density", "program": "our DFT code", "known_error": "In our tests on over 100 crystals, our DFT code's and VASP's mean charges of an element differed by 0.01 e in the median, and by about 0.3 e at most, in perchlorates, where our DFT code's match a calculation with all the electrons."}, "notes": ["Sites are numbered by element in the order of the structure's list, and are given only where an element's atoms differ by 0.05 e or more.", "A Bader charge is not an oxidation state: in a salt it's usually smaller, and in an alloy it also counts how the atoms share the space.", "Our own script averages the atoms' charges, and gives any maximum of the density on a bond between two like atoms of a non-metal or metalloid to those atoms.", "Electrons between the atoms, as in an electride, count as an atom's unless the density has a maximum there.", "The values leave out spin–orbit coupling."], "structure": {"cell": {"a": 8.835, "c": 21.39}, "sites": [["Ca", "3a", 0, 0, 0], ["In", "6c", 0, 0, 0.3337], ["In", "18f", 0.0012, 0.3245, 0.1175], ["Bi", "18f", 0.0001, 0.341, 0.9277]], "relaxed_in": "r²SCAN+rVV10", "starting_structure": "a calculated one from the Alexandria database"}, "values": {"mean_charges_e": {"Ca": 1.4, "In": 0.26, "Bi": -0.58}, "charges_of_unlike_sites_e": {"In1": 0.3, "In2": 0.24}, "mean_basin_volumes_Å3": {"Ca": 16.6, "In": 29.4, "Bi": 38.3}}, "ground_state": {"method": "r²SCAN+rVV10", "program": "our DFT code", "energy_above_hull_meV_per_atom": 69, "magnetic_order": "none"}, "run_times": {"this_property": ["Our DFT code, r²SCAN+rVV10 single point with Bader charges (15 atoms, 6×6×6 k-mesh): 17 s on 16 vCPUs (AMD EPYC)."]}}